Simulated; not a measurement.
{"formula": "Na3MoO3N", "space_group": "Pmn2_1", "property": "Bader charges", "method": {"name": "r²SCAN, with Bader's analysis of the density", "program": "our DFT code", "known_error": "In our tests on over 100 crystals, our DFT code's and VASP's mean charges of an element differed by 0.01 e in the median, and by about 0.3 e at most, in perchlorates, where our DFT code's match a calculation with all the electrons."}, "notes": ["A Bader charge is not an oxidation state: in a salt it's usually smaller, and in an alloy it also counts how the atoms share the space.", "Our own script averages the atoms' charges, and gives any maximum of the density on a bond between two like atoms of a non-metal or metalloid to those atoms.", "The remaining notes are on the crystal's structure and ground state.", "In a wide-gap oxide of Ti, V, Nb, Ta, Mo or W, the gap in r²SCAN is typically 0 to 15% below the measured edge of absorption, by our tests."], "structure": {"cell": {"a": 7.281, "b": 6.204, "c": 5.554}, "sites": [["Na", "2a", 0, 0.1697, 0], ["Na", "4b", 0.2433, 0.329, 0.4977], ["Mo", "2a", 0, 0.8282, 0.4869], ["O", "2a", 0, 0.1101, 0.585], ["O", "4b", 0.208, 0.6875, 0.5868], ["N", "2a", 0, 0.8251, 0.1758]], "relaxed_in": "r²SCAN", "starting_structure": "a measured one from the Crystallography Open Database"}, "values": {"mean_charges_e": {"Na": 0.88, "Mo": 2.47, "O": -1.25, "N": -1.34}, "mean_basin_volumes_Å3": {"Na": 9.2, "Mo": 12.2, "O": 20.9, "N": 22.4}}, "ground_state": {"method": "r²SCAN", "program": "our DFT code", "energy_above_hull_meV_per_atom": 0, "magnetic_order": "none"}, "run_times": {"this_property": ["Our DFT code, r²SCAN single point with Bader charges (16 atoms, 160 k-points): 24 s on 4 vCPUs (AMD EPYC)."]}}